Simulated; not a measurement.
{"molecule": "La(NH2)(NEtMe)2", "what": "How amidobis(ethylmethylamido)lanthanum ionises, takes up an electron and breaks into ions, in the gas", "formula": "C6H18LaN3", "ligands": {"NH2": "amido", "NEtMe": "ethylmethylamido"}, "about": "Each species is calculated as one molecule in vacuum, in its lowest form found. Molecules are chosen to fill series, and some have never been made.", "series": ["The ions of M(NH2)(NEtMe)2, in the gas", "The ions of La(NEtMe)2X, in the gas", "The ions of La(NH2)X2, in the gas", "Ions by the loss of NH2 from M(NH2)(NEtMe)2, in the gas", "Ions by the loss of X from La(NEtMe)2X, in the gas", "Ions by the loss of NH2 from La(NH2)X2, in the gas", "Ions by the loss of NEtMe from M(NH2)(NEtMe)2, in the gas", "Ions by the loss of NEtMe from La(NEtMe)2X, in the gas", "Ions by the loss of X from La(NH2)X2, in the gas"], "method": {"program": "PySCF 2.15.1, with density fitting. Our own code converges most of its orbitals, by direct minimisation, moves the atoms, and does some of its sums in a faster order.", "structures": "Relaxed in ωB97X-D3(BJ) and def2-TZVP (def2-SVP on C and H past 12 atoms), with core potentials beyond Kr, and with diffuse s and p functions for an anion. Differences of its forces gave the harmonic vibrations. Hirshfeld's charges and spins rest on spherical, spin-restricted Hartree–Fock atoms in their ground configurations, with fractional fillings.", "search": "A neutral's shapes, conformers and spins were searched with the learned potential OrbMol-v2, and then with DFT. Each ion was relaxed in its likely spins, first in def2-SVP, from the neutral's structure, from forms that the potential proposed and, with up to 8 atoms, from stretched and bent ones. It's the lowest form that any start reached, even if its bonds changed. Other isomers weren't searched for, and may lie lower. For La(NEtMe)2⁺, a low form with other bonds that the search had passed over was then tried in ωB97M-V. Whatever its spin, such a further form is given only if, with the shared terms, it's over 0.05 eV below the first in ωB97M-V, and below it in another functional too.", "energies": "Differences of single points on those structures, with all electrons and scalar relativity (X2C), in x2c-TZVPPall with diffuse s, p and d functions (on H, x2c-TZVPall with a diffuse s). Each electronic state is the lowest found in ωB97X-D3(BJ), and the other methods start from it. Open shells are unrestricted, and so is a singlet where that was found to lower it. The main method is ωB97M-V, whose VV10 term is added after convergence, and B2GP-PLYP is a double hybrid. Each species has the spin that is lowest in ωB97M-V, unless all three other functionals put another lower. PBE0, and r²SCAN more so, tend to spread a hole or an extra electron too widely, which makes such ions too stable. An anion counts only if it holds its electron, in ωB97M-V and at its own structure, since the energy of one that doesn't depends on the basis.", "shared_terms": "Every method's value includes the same spin–orbit shift, from two-component X2C with Boettger's screening, in a split-valence basis, with 30% exact and 70% non-collinear Slater exchange, whose spin part is scaled where a transition metal's spin would otherwise change. In tests that scaling itself lowered a state by up to 0.14 eV (2% of an ionisation energy), and which states had it isn't recorded. The shift can also miss much of a degenerate level's lowering, which matters most in small radicals of heavy metals. Adiabatic values and thresholds are for 0 K, with the same unscaled zero-point energies. Vertical ones have none. An affinity is positive where the anion lies below the neutral.", "neutrals_whose_search_was_refined_in_PBE0-D3(BJ)_in_dft": ["La(NH2)(NEtMe)2", "La(NEtMe)2", "NH2", "NEtMe"]}, "checks_against_measurements": ["On 24 measured vertical ionisation energies of transition metals' compounds (d⁰ and d¹⁰ halides and oxides, metallocenes and two carbonyls), ωB97M-V is off by a mean of 0.22 eV (2.3%), which passes the limit of 5% that was set beforehand, as do its trends. It had no case like this one, so this counts as unchecked.", "On 23 measured adiabatic ionisation energies of transition metals' compounds (small oxides, carbonyls, Cp compounds and three monofluorides), ωB97M-V is off by a mean of 0.22 eV (2.9%), which passes the limit of 5% that was set beforehand, as do its trends. It had no case like this one, so this counts as unchecked.", "On 36 measured adiabatic electron affinities of transition metals' compounds (mostly oxides and carbonyls, with only two halides), ωB97M-V is off by a mean of 0.20 eV (9.8%), which passes the limit of 12% that was set beforehand, as do its trends. It had no case like this one, so this counts as unchecked.", "On 14 measured vertical detachment energies (two thirds of them of metal halides' closed-shell anions), ωB97M-V is off by a mean of 0.13 eV (2.7%), but that is too few to judge. It gave no value for 1 more. Its mean signed error is -2.0%, and its largest is 0.22 eV. Its differences between related molecules are 17% off, and 5 of the 5 that are clearly not zero have the right sign. The other methods' mean errors are PBE0-D3(BJ) 11.1% on 14, r²SCAN-D4 15.0% on 14, B2GP-PLYP-D3(BJ) 5.4% on 14, CCSD(T) 1.2% on 14.", "On 16 measured thresholds of dissociative ionisation (of halomethanes, three hydrides and three carbonyls), ωB97M-V is off by a mean of 0.25 eV (2.1%), which passes the limit of 3% that was set beforehand, as do its trends. It had no case like this one, so this counts as unchecked.", "Vertical affinities and the other thresholds have no check of their own."], "check_of_the_search": "120 of these molecules, of up to 25 atoms, were drawn at random and calculated again from other starts, with twice the search. Of 63 main-group ones, 59 kept their ionisation energies and adiabatic affinity within 0.05 eV (about 0.5% of an ionisation energy), and in 1 a value changed by over 0.2 eV or only one search found the ion. Of 57 with a transition metal, 54 kept their ionisation energies and adiabatic affinity within 0.05 eV (about 0.5% of an ionisation energy), and in none a value changed by over 0.2 eV or only one search found the ion.", "check_in_a_second_code": "Psi4 1.11 repeated ωB97M-V's single points for 56 small molecules drawn at random, from its own first guess and with no search for the electronic state. Of 99 adiabatic ionisation energies and affinities, 88 agree within 0.02 eV (about 0.2% of an ionisation energy, or 1% of an affinity), and 9 differ by over 0.1 eV. In 8 of those Psi4's total energies are the higher, as they would be if it stopped in a higher state. The median difference is 0.3 meV. ", "ionisation": {"vertical_ionisation_energy": {"eV": {"ωB97M-V": 7.17, "PBE0-D3(BJ)": 6.7, "r²SCAN-D4": 6.42, "B2GP-PLYP-D3(BJ)": 7.15}, "agreement": "They agree on its sign, and span 0.75 eV (10% of ωB97M-V's).", "of_which_eV": {"spin–orbit": 0.0}}, "adiabatic_ionisation_energy": {"eV": {"ωB97M-V": 6.48, "PBE0-D3(BJ)": 6.36, "r²SCAN-D4": 6.27, "B2GP-PLYP-D3(BJ)": 6.48}, "agreement": "They agree on its sign, and span 0.21 eV (3% of ωB97M-V's).", "of_which_eV": {"zero-point": -0.03, "spin–orbit": -0.01}}, "the_ion's_relaxation_from_the_neutral's_structure_in_ωB97M-V_eV": -0.65, "the_orbital_that_is_emptied_in_ωB97M-V": {"percent_on": {"N 2p": 73, "H 1s": 18, "La 5d": 5}, "rms_radius_Å": 1.8, "without_that_electron_it_is_a": "doublet"}}, "attachment": {"vertical_electron_affinity": {"eV": {"ωB97M-V": 0.05, "PBE0-D3(BJ)": 0.25, "r²SCAN-D4": 0.3, "B2GP-PLYP-D3(BJ)": 0.18}, "agreement": "They leave its sign open, as one is within 0.05 eV of zero, and span 0.25 eV.", "of_which_eV": {"spin–orbit": 0.0}}, "adiabatic_electron_affinity": {"eV": {"ωB97M-V": 0.22, "PBE0-D3(BJ)": 0.36, "r²SCAN-D4": 0.4, "B2GP-PLYP-D3(BJ)": 0.31}, "agreement": "They agree on its sign, and span 0.18 eV (82% of ωB97M-V's).", "of_which_eV": {"zero-point": 0.08, "spin–orbit": 0.0}}, "anion's_vertical_detachment_energy": {"eV": {"ωB97M-V": 0.36, "PBE0-D3(BJ)": 0.51, "r²SCAN-D4": 0.5, "B2GP-PLYP-D3(BJ)": 0.45}, "agreement": "They agree on its sign, and span 0.15 eV (42% of ωB97M-V's).", "of_which_eV": {"spin–orbit": 0.0}}, "the_ion's_relaxation_from_the_neutral's_structure_in_ωB97M-V_eV": -0.09, "the_extra_electron's_orbital_in_the_relaxed_anion_in_ωB97M-V": {"percent_on": {"La 6s": 43, "La 5d": 19, "beyond the free atoms' filled and partly filled shells": 34}, "rms_radius_Å": 3.4, "without_that_electron_it_is_a": "singlet"}}, "breaking": {"a_threshold_is": "The least energy that an electron has to bring, for two parts at rest in their lowest forms. An ion can appear later than that, since no barrier or rate of breaking is calculated, and attachment happens only at the molecule's resonances, which aren't calculated either. A negative threshold means that the step gives out energy. To break a bond into neutrals or an ion pair, an electron usually has to excite the molecule first, which can take several eV more than the energy given. Only the breaks that are listed were calculated, and another, such as one within a ligand or the loss of H2 or HX, may need less.", "breaks": [{"parts": [{"species": "La(NEtMe)2", "name": "bis(ethylmethylamido)lanthanum", "spins": {"La(NEtMe)2": "doublet", "La(NEtMe)2⁺": "singlet", "La(NEtMe)2⁻": "singlet"}, "in_ωB97M-V_eV": {"adiabatic ionisation energy, to La(NEtMe)2⁺ (rearranged)": 4.35, "adiabatic electron affinity": 0.61}, "notes": ["La(NEtMe)2⁺ has 2 new La–C contacts at a bonding distance (3.08 Å).", "In ωB97M-V a singlet form of La(NEtMe)2⁺ with the neutral's bonds lies 0.12 eV higher at 0 K, and gives an ionisation energy of 4.48 eV."]}, {"species": "NH2", "name": "amino radical", "spins": {"NH2": "doublet", "NH2⁺": "triplet", "NH2⁻": "singlet"}, "in_ωB97M-V_eV": {"adiabatic ionisation energy": 11.11, "adiabatic electron affinity": 0.67}}], "thresholds": [{"bond dissociation energy at 0 K": "La(NH2)(NEtMe)2 → La(NEtMe)2 + NH2", "eV": {"ωB97M-V": 4.12, "PBE0-D3(BJ)": 3.89, "r²SCAN-D4": 3.83, "B2GP-PLYP-D3(BJ)": 4.01}, "agreement": "They agree on its sign, and span 0.29 eV (7% of ωB97M-V's).", "of_which_eV": {"zero-point": -0.13, "spin–orbit": 0.02}}, {"dissociative ionisation": "e⁻ + La(NH2)(NEtMe)2 → La(NEtMe)2⁺ (rearranged) + NH2 + 2 e⁻", "eV": {"ωB97M-V": 8.47, "PBE0-D3(BJ)": 8.33, "r²SCAN-D4": 8.27, "B2GP-PLYP-D3(BJ)": 8.41}, "agreement": "They agree on its sign, and span 0.20 eV (2% of ωB97M-V's).", "of_which_eV": {"zero-point": -0.1, "spin–orbit": -0.01}, "dissociation_energy_of_La(NH2)(NEtMe)2⁺_into_these_in_ωB97M-V_eV": 1.99}, {"dissociative ionisation": "e⁻ + La(NH2)(NEtMe)2 → La(NEtMe)2 + NH2⁺ + 2 e⁻", "eV": {"ωB97M-V": 15.23, "PBE0-D3(BJ)": 14.98, "r²SCAN-D4": 14.91, "B2GP-PLYP-D3(BJ)": 15.09}, "agreement": "They agree on its sign, and span 0.32 eV (2% of ωB97M-V's).", "of_which_eV": {"zero-point": -0.2, "spin–orbit": 0.02}, "dissociation_energy_of_La(NH2)(NEtMe)2⁺_into_these_in_ωB97M-V_eV": 8.75}, {"dissociative attachment": "e⁻ + La(NH2)(NEtMe)2 → La(NEtMe)2⁻ + NH2", "eV": {"ωB97M-V": 3.51, "PBE0-D3(BJ)": 3.37, "r²SCAN-D4": 3.36, "B2GP-PLYP-D3(BJ)": 3.44}, "agreement": "They agree on its sign, and span 0.15 eV (4% of ωB97M-V's).", "of_which_eV": {"zero-point": -0.19, "spin–orbit": -0.01}, "dissociation_energy_of_La(NH2)(NEtMe)2⁻_into_these_in_ωB97M-V_eV": 3.72}, {"dissociative attachment": "e⁻ + La(NH2)(NEtMe)2 → La(NEtMe)2 + NH2⁻", "eV": {"ωB97M-V": 3.45, "PBE0-D3(BJ)": 3.35, "r²SCAN-D4": 3.29, "B2GP-PLYP-D3(BJ)": 3.36}, "agreement": "They agree on its sign, and span 0.16 eV (5% of ωB97M-V's).", "of_which_eV": {"zero-point": -0.15, "spin–orbit": 0.02}, "dissociation_energy_of_La(NH2)(NEtMe)2⁻_into_these_in_ωB97M-V_eV": 3.67}, {"ion pair": "e⁻ + La(NH2)(NEtMe)2 → La(NEtMe)2⁺ (rearranged) + NH2⁻ + e⁻", "eV": {"ωB97M-V": 7.8, "PBE0-D3(BJ)": 7.79, "r²SCAN-D4": 7.74, "B2GP-PLYP-D3(BJ)": 7.76}, "agreement": "They agree on its sign, and span 0.06 eV (1% of ωB97M-V's).", "of_which_eV": {"zero-point": -0.11, "spin–orbit": -0.01}}]}, {"parts": [{"species": "La(NH2)(NEtMe)", "name": "amido(ethylmethylamido)lanthanum", "spins": {"La(NH2)(NEtMe)": "doublet", "La(NH2)(NEtMe)⁺": "singlet", "La(NH2)(NEtMe)⁻": "singlet"}, "in_ωB97M-V_eV": {"adiabatic ionisation energy": 4.58, "adiabatic electron affinity": 0.61}}, {"species": "NEtMe", "name": "ethylmethylaminyl radical", "spins": {"NEtMe": "doublet", "NEtMe⁺": "singlet", "NEtMe⁻": "singlet"}, "in_ωB97M-V_eV": {"adiabatic ionisation energy, to NEtMe⁺ (rearranged)": 5.19, "adiabatic electron affinity": 0.57}, "notes": ["NEtMe⁺ has 1 stretched or broken C–H bond (1.97 Å) and 1 new N–H contact at a bonding distance (1.02 Å).", "In the search's def2-SVP, the lowest form with the neutral's bonds is a triplet 3.6 eV higher, which may not be a minimum."]}], "thresholds": [{"bond dissociation energy at 0 K": "La(NH2)(NEtMe)2 → La(NH2)(NEtMe) + NEtMe", "eV": {"ωB97M-V": 3.5, "PBE0-D3(BJ)": 3.29, "r²SCAN-D4": 3.2, "B2GP-PLYP-D3(BJ)": 3.5}, "agreement": "They agree on its sign, and span 0.30 eV (9% of ωB97M-V's).", "of_which_eV": {"zero-point": -0.1, "spin–orbit": 0.01}}, {"dissociative ionisation": "e⁻ + La(NH2)(NEtMe)2 → La(NH2)(NEtMe)⁺ + NEtMe + 2 e⁻", "eV": {"ωB97M-V": 8.07, "PBE0-D3(BJ)": 7.95, "r²SCAN-D4": 7.85, "B2GP-PLYP-D3(BJ)": 8.16}, "agreement": "They agree on its sign, and span 0.31 eV (4% of ωB97M-V's).", "of_which_eV": {"zero-point": -0.07, "spin–orbit": 0.02}, "dissociation_energy_of_La(NH2)(NEtMe)2⁺_into_these_in_ωB97M-V_eV": 1.59}, {"dissociative ionisation": "e⁻ + La(NH2)(NEtMe)2 → La(NH2)(NEtMe) + NEtMe⁺ (rearranged) + 2 e⁻", "eV": {"ωB97M-V": 8.69, "PBE0-D3(BJ)": 8.57, "r²SCAN-D4": 8.57, "B2GP-PLYP-D3(BJ)": 8.68}, "agreement": "They agree on its sign, and span 0.12 eV (1% of ωB97M-V's).", "of_which_eV": {"zero-point": 0.03, "spin–orbit": 0.01}, "dissociation_energy_of_La(NH2)(NEtMe)2⁺_into_these_in_ωB97M-V_eV": 2.21}, {"dissociative attachment": "e⁻ + La(NH2)(NEtMe)2 → La(NH2)(NEtMe)⁻ + NEtMe", "eV": {"ωB97M-V": 2.89, "PBE0-D3(BJ)": 2.76, "r²SCAN-D4": 2.75, "B2GP-PLYP-D3(BJ)": 2.91}, "agreement": "They agree on its sign, and span 0.16 eV (6% of ωB97M-V's).", "of_which_eV": {"zero-point": -0.14, "spin–orbit": 0.0}, "dissociation_energy_of_La(NH2)(NEtMe)2⁻_into_these_in_ωB97M-V_eV": 3.1}, {"dissociative attachment": "e⁻ + La(NH2)(NEtMe)2 → La(NH2)(NEtMe) + NEtMe⁻", "eV": {"ωB97M-V": 2.93, "PBE0-D3(BJ)": 2.8, "r²SCAN-D4": 2.7, "B2GP-PLYP-D3(BJ)": 2.93}, "agreement": "They agree on its sign, and span 0.23 eV (8% of ωB97M-V's).", "of_which_eV": {"zero-point": -0.18, "spin–orbit": 0.01}, "dissociation_energy_of_La(NH2)(NEtMe)2⁻_into_these_in_ωB97M-V_eV": 3.15}, {"ion pair": "e⁻ + La(NH2)(NEtMe)2 → La(NH2)(NEtMe)⁺ + NEtMe⁻ + e⁻", "eV": {"ωB97M-V": 7.51, "PBE0-D3(BJ)": 7.46, "r²SCAN-D4": 7.35, "B2GP-PLYP-D3(BJ)": 7.59}, "agreement": "They agree on its sign, and span 0.24 eV (3% of ωB97M-V's).", "of_which_eV": {"zero-point": -0.15, "spin–orbit": 0.02}}]}], "notes": ["In ωB97M-V the lowest dissociative ionisation here is e⁻ + La(NH2)(NEtMe)2 → La(NH2)(NEtMe)⁺ + NEtMe + 2 e⁻, at 8.07 eV. It's the lowest in the other methods too.", "In ωB97M-V the lowest dissociative attachment here is e⁻ + La(NH2)(NEtMe)2 → La(NH2)(NEtMe)⁻ + NEtMe, at 2.89 eV. Another is lower in r²SCAN-D4."]}, "structures": [{"species": "La(NH2)(NEtMe)2", "spin": "singlet", "in_ωB97X-D3(BJ)": {"parts": [{"part": "La", "count": 1, "Hirshfeld_charge_e": 0.83}, {"part": "NH2", "count": 1, "distances_Å": {"La–N": 2.32}, "Hirshfeld_charge_e": -0.34}, {"part": "NEtMe", "count": 2, "distances_Å": {"La–N": 2.318}, "Hirshfeld_charge_e": -0.24}], "angles_degrees": {"N–La–N": [118, 121]}, "zero_point_energy_eV": 6.625, "atoms_Å": "La 0.000 0.000 0.000; N -2.077 0.202 -1.013; H -2.264 0.362 -1.997; H -2.985 0.149 -0.564; C -2.272 -0.323 2.408; C -0.959 -0.479 3.170; N 0.176 -0.366 2.282; C 1.427 -0.510 2.992; H -2.383 -1.103 1.634; H -3.143 -0.405 3.077; H -2.336 0.662 1.913; H -0.918 0.288 3.974; H -0.963 -1.459 3.696; H 2.282 -0.422 2.298; H 1.568 0.265 3.775; H 1.524 -1.495 3.497; C 0.562 0.501 -3.241; C 1.974 0.386 -2.675; N 1.947 0.161 -1.247; C 3.279 0.049 -0.697; H 0.572 0.672 -4.328; H -0.019 -0.422 -3.064; H 0.013 1.344 -2.785; H 2.538 1.312 -2.926; H 2.506 -0.436 -3.202; H 3.854 -0.795 -1.133; H 3.888 0.965 -0.856; H 3.238 -0.122 0.394"}}, {"species": "La(NH2)(NEtMe)2⁺", "spin": "doublet", "⟨S²⟩_in_ωB97M-V": 0.75, "starts_relaxed": {"by the learned potential": 38, "by DFT": 3}, "in_ωB97X-D3(BJ)": {"parts": [{"part": "La", "count": 1, "Hirshfeld_charge_e": 0.91, "Hirshfeld_spin": 0.02}, {"part": "NH2", "count": 1, "distances_Å": {"La–N": 2.254}, "Hirshfeld_charge_e": -0.25, "Hirshfeld_spin": 0.02}, {"part": "NEtMe", "count": 1, "distances_Å": {"La–N": 2.589}, "Hirshfeld_charge_e": 0.41, "Hirshfeld_spin": 0.96}, {"part": "NEtMe", "count": 1, "distances_Å": {"La–N": 2.224}, "Hirshfeld_charge_e": -0.07, "Hirshfeld_spin": 0.0}], "angles_degrees": {"N–La–N": [95, 97, 110]}, "zero_point_energy_eV": 6.599, "atoms_Å": "La 0.000 0.000 0.000; N -1.109 1.902 -0.481; H -0.680 2.664 -1.000; H -2.063 2.200 -0.304; C -1.622 0.023 2.858; C -0.327 0.596 3.419; N 0.701 0.639 2.409; C 1.951 1.220 2.812; H -1.472 -1.005 2.479; H -2.398 -0.048 3.633; H -2.028 0.670 2.061; H -0.484 1.618 3.815; H 0.040 -0.002 4.276; H 2.724 1.027 2.055; H 1.820 2.316 2.905; H 2.274 0.848 3.800; C 2.302 -2.111 0.261; C 2.991 -1.001 -0.534; N 2.069 0.085 -0.812; C 2.653 1.167 -1.585; H 2.985 -2.947 0.465; H 1.950 -1.755 1.250; H 1.449 -2.547 -0.297; H 3.391 -1.430 -1.473; H 3.870 -0.641 0.038; H 3.512 1.633 -1.065; H 3.009 0.825 -2.574; H 1.906 1.961 -1.762"}}, {"species": "La(NH2)(NEtMe)2⁻", "spin": "doublet", "⟨S²⟩_in_ωB97M-V": 0.75, "starts_relaxed": {"by the learned potential": 38, "by DFT": 3}, "in_ωB97X-D3(BJ)": {"parts": [{"part": "La", "count": 1, "Hirshfeld_charge_e": 0.19, "Hirshfeld_spin": 0.89}, {"part": "NH2", "count": 1, "distances_Å": {"La–N": 2.352}, "Hirshfeld_charge_e": -0.38, "Hirshfeld_spin": 0.01}, {"part": "NEtMe", "count": 1, "distances_Å": {"La–N": 2.343}, "Hirshfeld_charge_e": -0.4, "Hirshfeld_spin": 0.04}, {"part": "NEtMe", "count": 1, "distances_Å": {"La–N": 2.354}, "Hirshfeld_charge_e": -0.41, "Hirshfeld_spin": 0.06}], "angles_degrees": {"N–La–N": [103, 110, 113]}, "zero_point_energy_eV": 6.546, "atoms_Å": "La 0.000 0.000 0.000; N -2.007 1.171 -0.361; H -2.253 1.727 -1.175; H -2.821 1.186 0.245; C 2.188 0.236 3.060; C 0.784 -0.208 3.458; N -0.042 -0.427 2.304; C -1.365 -0.871 2.663; H 2.146 1.139 2.428; H 2.809 0.458 3.945; H 2.692 -0.553 2.479; H 0.862 -1.130 4.084; H 0.339 0.562 4.135; H -1.996 -1.015 1.761; H -1.372 -1.848 3.198; H -1.912 -0.147 3.312; C 0.892 3.381 -1.245; C 2.180 2.599 -1.004; N 1.907 1.258 -0.571; C 3.112 0.489 -0.403; H 1.100 4.421 -1.550; H 0.293 2.905 -2.040; H 0.269 3.404 -0.336; H 2.803 3.151 -0.257; H 2.785 2.608 -1.943; H 3.704 0.390 -1.340; H 3.801 0.905 0.369; H 2.879 -0.549 -0.084"}}], "run_times": ["ωB97X-D3(BJ) relaxations of a neutral species, with its vibrations, and its single points in four functionals and with spin–orbit coupling, and its ions at that structure, its Hartree–Fock orbitals and its dipole in small fields, in PySCF, 2 runs (25 to 28 atoms): 1,923 to 2,205 s each on 16 vCPUs (AMD EPYC, Intel Xeon).", "search over the ions' shapes, conformers and spins, with the learned potential OrbMol-v2, 5 runs (3 to 28 atoms): 16 to 258 s each on 4 vCPUs (AMD EPYC).", "ωB97X-D3(BJ) relaxations of a cation, with its vibrations, and its single points in four functionals and with spin–orbit coupling, in PySCF, 2 runs (25 to 28 atoms): 1,308 to 2,496 s each on 16 vCPUs (AMD EPYC, Intel Xeon).", "ωB97X-D3(BJ) relaxations of an anion, with its vibrations, and its single points in four functionals and with spin–orbit coupling, in PySCF, 2 runs (25 to 28 atoms): 2,413 to 2,859 s each on 16 vCPUs (AMD EPYC).", "ωB97X-D3(BJ) relaxations of a cation, with its vibrations, and its single points in four functionals and with spin–orbit coupling, in PySCF, 2 runs (16 to 25 atoms): 546 to 1,229 s each on 8 vCPUs (AMD EPYC, Intel Xeon).", "ωB97X-D3(BJ) relaxations of a neutral species, with its vibrations, and its single points in four functionals and with spin–orbit coupling, and its ions at that structure, its Hartree–Fock orbitals and its dipole in small fields, in PySCF, 2 runs (3 to 12 atoms): 36 to 809 s each on 4 vCPUs (AMD EPYC).", "ωB97X-D3(BJ) relaxations of a cation, with its vibrations, and its single points in four functionals and with spin–orbit coupling, in PySCF, 2 runs (3 to 12 atoms): 22 to 528 s each on 4 vCPUs (AMD EPYC).", "ωB97X-D3(BJ) relaxations of an anion, with its vibrations, and its single points in four functionals and with spin–orbit coupling, in PySCF, 2 runs (3 to 12 atoms): 26 to 595 s each on 4 vCPUs (AMD EPYC).", "search over shapes, conformers and spins, with the learned potential OrbMol-v2 (16 atoms): 43 s on 4 vCPUs (AMD EPYC).", "ωB97X-D3(BJ) relaxations of a neutral species, with its vibrations, and its single points in four functionals and with spin–orbit coupling, and its ions at that structure, its Hartree–Fock orbitals and its dipole in small fields, in PySCF (16 atoms): 1,419 s on 8 vCPUs (AMD EPYC).", "ωB97X-D3(BJ) relaxations of an anion, with its vibrations, and its single points in four functionals and with spin–orbit coupling, in PySCF (16 atoms): 1,370 s on 8 vCPUs (AMD EPYC)."]}